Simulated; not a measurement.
{"formula": "NaB3O5", "space_group": "P2_1/c", "property": "relaxed structure and ground state", "method": {"name": "LDA", "program": "dft", "in_general": "The crystal is relaxed with density functional theory in a plane-wave PAW code, using LDA, the local density approximation, with spin. DFT starts from a learned potential's guess (PET-MAD or PET-OMat) where that lies near the starting structure, and from the starting structure too where the guess goes far. A few collinear magnetic orders are tried wherever a moment survives, and the relaxation keeps the starting symmetry unless such an order lowers it. All this is at 0 K, for perfectly ordered crystals, without zero-point energy, spin–orbit coupling, a Hubbard U or long-range dispersion forces.", "caveats": ["Its PAW files were made for PBE, and in tests two programs' LDA formation energies typically differed by 0.01 eV per atom, and by 0.02 in oxides."]}, "structure": {"cell": {"a": 8.685, "b": 11.028, "c": 11.964, "beta": 90.12}, "sites": [["Na", "4e", 0.0667, 0.1683, 0.2118], ["Na", "4e", 0.39, 0.0894, 0.0752], ["Na", "4e", 0.406, 0.6298, 0.0607], ["B", "4e", 0.0166, 0.2197, 0.9156], ["B", "4e", 0.1428, 0.602, 0.4622], ["B", "4e", 0.2087, 0.6173, 0.6627], ["B", "4e", 0.2536, 0.1591, 0.4618], ["B", "4e", 0.2792, 0.1151, 0.6731], ["B", "4e", 0.2988, 0.5362, 0.8434], ["B", "4e", 0.3262, 0.5448, 0.3091], ["B", "4e", 0.3642, 0.1658, 0.8585], ["B", "4e", 0.3703, 0.7383, 0.7858], ["O", "4e", 0.012, 0.6724, 0.4791], ["O", "4e", 0.0599, 0.6761, 0.675], ["O", "4e", 0.1171, 0.1889, 0.399], ["O", "4e", 0.1735, 0.5754, 0.3543], ["O", "4e", 0.2283, 0.517, 0.7433], ["O", "4e", 0.2226, 0.1622, 0.5789], ["O", "4e", 0.2294, 0.5675, 0.551], ["O", "4e", 0.306, 0.5039, 0.1937], ["O", "4e", 0.3187, 0.0429, 0.4281], ["O", "4e", 0.3059, 0.2003, 0.7566], ["O", "4e", 0.3248, 0.7123, 0.6804], ["O", "4e", 0.3622, 0.6499, 0.8673], ["O", "4e", 0.3745, 0.2535, 0.4435], ["O", "4e", 0.4014, 0.0478, 0.8777], ["O", "4e", 0.4242, 0.6508, 0.3143]], "relaxed_in": "LDA", "starting_structure": "a measured one from the Crystallography Open Database", "before_relaxation": {"space_group": "P2_1/c", "cell": {"a": 8.99, "b": 11.033, "c": 12.107, "beta": 90.5}, "sites": [["Na", "4e", 0.0594, 0.161, 0.2141], ["Na", "4e", 0.3858, 0.0949, 0.0805], ["Na", "4e", 0.3992, 0.63, 0.0638], ["B", "4e", 0.0154, 0.2197, 0.9165], ["B", "4e", 0.1452, 0.6018, 0.4649], ["B", "4e", 0.2049, 0.6195, 0.6643], ["B", "4e", 0.2488, 0.1577, 0.4641], ["B", "4e", 0.2773, 0.1189, 0.6741], ["B", "4e", 0.286, 0.5403, 0.8471], ["B", "4e", 0.3214, 0.5399, 0.3115], ["B", "4e", 0.3603, 0.1726, 0.8572], ["B", "4e", 0.3601, 0.7412, 0.7882], ["O", "4e", 0.0177, 0.6729, 0.4795], ["O", "4e", 0.0598, 0.6797, 0.6742], ["O", "4e", 0.1157, 0.1913, 0.4008], ["O", "4e", 0.1735, 0.5718, 0.3593], ["O", "4e", 0.221, 0.5198, 0.7472], ["O", "4e", 0.2231, 0.1664, 0.5803], ["O", "4e", 0.2273, 0.5677, 0.5546], ["O", "4e", 0.2973, 0.5009, 0.1969], ["O", "4e", 0.3031, 0.0365, 0.4326], ["O", "4e", 0.3084, 0.2056, 0.7545], ["O", "4e", 0.3193, 0.7147, 0.6837], ["O", "4e", 0.3477, 0.6555, 0.8709], ["O", "4e", 0.3723, 0.2457, 0.4408], ["O", "4e", 0.3953, 0.0541, 0.8796], ["O", "4e", 0.4169, 0.6472, 0.3163]]}}, "values": {"volume_Å3_per_atom": 10.61, "density_g_per_cm3": 2.35, "formation_energy_eV_per_atom": -2.664, "band_gap_eV": 5.28, "least_direct_gap_eV": 5.28, "magnetic_order": "none"}, "measured": ["The calculation began from the structure of COD 2107353 (Krogh-Moe, Acta Crystallographica Section B, 1972)."], "notes_on_the_results": {"notes": ["Relaxed NaB₃O₅: space group P2_1/c, 108 atoms in the primitive cell, 10.61 Å³ per atom, 2.35 g/cm³", "Neighbours: Na1 has 7 O at 2.29 to 2.80 Å. Na2 has 6 O (5 at 2.19 to 2.43 and 1 at 2.72 Å) [1 more O at 3.10 Å]. Na3 has 6 O at 2.28 to 2.59 Å [1 more O at 3.05 Å]. B1, B2, B5, B6, B8 and B9 have 3 O at 1.33 to 1.40 Å. B3, B4 and B7 have 4 O at 1.43 to 1.49 Å. O1, O2, O3, O4, O7, O8, O11, O12 and O15 have 2 B at 1.35 to 1.47 Å (119 to 129° apart) and 1 Na at 2.19 to 2.45 Å. O5 and O9 have 2 B at 1.35 to 1.48 Å (121 to 137° apart) and 2 Na at 2.51 to 2.72 Å. O6 and O10 have 2 B at 1.33 to 1.43 Å (121 to 139° apart) and 1 Na at 2.59 to 2.80 Å. O13 and O14 have 2 B at 1.35 to 1.49 Å (118 to 121° apart) and 2 Na at 2.35 to 2.43 Å. The shortest Na–B distance is 2.73 Å and Na–Na 3.29 Å.", "Formation energy: −2.664 eV per atom, from bcc Na (space group Im-3m), α-rhombohedral B (space group R-3m) and O₂ molecules.", "Magnetism: no moments survive from a start with parallel spins.", "Band gap (LDA): 5.28 eV, direct, at Γ."]}, "run_times": {"this_calculation": ["The learned potential PET-MAD, first guess at the structure, which DFT may not use (108 atoms): 37 s on 4 vCPUs (Intel Xeon).", "LDA single point, 2 runs (108 atoms): 19 s (12 k-points, spin-polarised) and 47 s (40 k-points) on 16 vCPUs.", "LDA relaxation (108 atoms, 12 k-points, 8 steps): 97 s on 16 vCPUs (AMD EPYC).", "LDA single point with band energies, 2 runs (108 atoms, 12 k-points): 62 s (bands at 5 k-points) and 80 s (bands at 56 k-points) on 16 vCPUs (AMD EPYC).", "Together these used 84 vCPU-minutes."]}}